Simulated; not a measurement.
{"title": "On FeF₃(01-12) at its fivefold site, one Fe atom takes 1 CH₃ in exchange for the surface's halide", "sort": "ligand exchange", "process": "A model of a step in thermal atomic layer etching. Materials and reagents are varied systematically, so this pair needn't be a known or workable etch.", "surface": "FeF₃(01-12) at its fivefold site. The reacting atom is one of the top Fe atoms, chosen for its low coordination. It starts with 5 F as neighbours, of which no F is terminal.", "notation": "Each energy is that of its equation's right side less the left, so it's negative where energy is released. What isn't in square brackets is a gas.", "series": [{"series": "On fluorides and fluorinated surfaces, a metal atom takes 1 CH₃ in exchange for the surface's halide", "what_changes": "the surface", "here": "FeF₃(01-12) at its fivefold site"}, {"series": "On the fivefold site of the (01-12) face of a trifluoride of corner-sharing octahedra, a metal atom takes 1 CH₃ in exchange for the surface's halide", "what_changes": "the compound", "here": "FeF₃"}, {"series": "On FeF₃(01-12) at its fivefold site, one Fe atom takes 1 of an anionic ligand in exchange for the surface's halide", "what_changes": "the ligand", "here": "CH₃"}, {"series": "On FeF₃(01-12) at its fivefold site, one Fe atom takes one CH₃ after another", "what_changes": "their number", "here": 1}], "method": {"slab": "The slab was cut from the crystal, at r²SCAN+rVV10's lattice, as a stoichiometric and nonpolar one whose ending the learned potential PET-MAD chose. Both its sides were relaxed in r²SCAN+rVV10 before its lowest atoms were held. Its ions start in high spin, in an antiferromagnetic order. The searches for lower electronic states keep that order, and no Hubbard U is used. For this record DFT relaxed all but the 35 held atoms of the slab's 120 (Fe₃₀F₉₀), in a periodic cell of 11.30 by 11.76 Å at 87° (1.33 nm²) that is 30 Å high.", "dft": "Plane-wave PAW DFT in our DFT code, with a cutoff of 570 eV (around which the plane waves fade out), the Γ point alone, Gaussian smearing of 0.02 eV and a dipole correction. Each gas is one molecule in a box, at the same cutoff. Structures were converged on r²SCAN+rVV10's own forces, to 0.03 eV/Å unless a doubt says otherwise, by our optimiser, in which a learned potential only chooses the next point. Each energy is then a single point with a search for lower electronic states, magnetic ones included. The values in HSE06-D3(BJ), rev-vdW-DF2, RPBE and ωB97M-V are such single points on r²SCAN+rVV10's structures, and not those methods' own minima or saddles. RPBE has no dispersion term, so can put a state that dispersion binds, as it does a large adsorbed molecule, far too high.", "search": "Each changed surface was searched with the potential PET-MAD-S 1.6, learned from r²SCAN without spin, with D3(BJ) added, in 144 to 480 relaxations from random starts, short hot dynamics, ligands placed anew and hops of anions. That potential was shown Ga in place of Fe. The lowest forms were then annealed and ranked again by a second learned potential, for further starts. Only forms in which every ligand is whole and bonded to the reacting atom, and no other metal atom has moved by over 1.6 Å, were counted. Those counts include a deeper search, from new starts and with more moves of anions, for the surface without its Fe atom and 3 F. For the surface without its Fe atom and 3 F, with its other metal atoms free to change sites, DFT also relaxed a form that was found from another start. The vacancy was also searched without the limit on moves. Molecules' shapes and spins were searched with the learned potential OrbMol-v2. DFT relaxed the lowest one or few of each, and its own lowest is given. A lower form may exist.", "crystal": "The bulk crystal is FeF₃ in the space group R-3c, relaxed in r²SCAN+rVV10, with a 5×5×5 mesh of k-points. It starts as an antiferromagnet, and its largest moment in μB ends at 4.3 in HSE06-D3(BJ), 4.0 in RPBE, 4.0 in rev-vdW-DF2, 4.2 in r²SCAN+rVV10 and 4.3 in ωB97M-V."}, "known_errors": ["This sort missed our check against the temperatures at which chlorosilanes and TiCl₄ begin to etch fluoride powders, which tests only an order. Over 17 cases, the energy of an atom's whole removal from one flat face in r²SCAN+rVV10 put 28 of 38 like pairs (74%) in the measured order, where the mark was 75% and chance gives 50%. Those cases rest on seven slabs, and no other ligand or sort of surface was tested.", "A search with twice the effort and another seed led DFT to a form of one of the changed surfaces over 0.1 eV lower in 11 of 46 repeated cases (by up to 1.33 eV). Those repeats were made without any deeper search. On halides, slabs with 1.5 to 2.1 times the atoms changed 12 cases' energies by 0.076 eV on average (2.1% of their mean size), and by at most 0.22. VASP, on the same structures and where it found the same total moments, changed 26 cases' energies by 0.035 eV on average (1.3% of their mean size), and by at most 0.18. A finer k-mesh changed 24 cases' energies by 0.007 eV on average (0.2% of their mean size), and by at most 0.08.", "With two or more ligands on the atom, one search alone can miss a far lower form. ", "Molecules and crystals passed our check of the changes between like cases, against measured or tabulated enthalpies, which include the vibrations that these energies lack. r²SCAN+rVV10's mean errors, with their shares of the enthalpies' mean size, were 0.17 eV (5%) for 19 sublimations of halides, 0.10 eV (9%) for 13 gaseous dimers and adducts, 0.31 eV (33%) for 9 gas reactions that each exchange two to four F for Cl (half of it from InF₃ alone) and 0.33 eV (35%) for 4 reactions that form gaseous acetylacetonates. In the first two groups its values mostly lie above the enthalpies. On r²SCAN+rVV10's structures the four shares were 4, 8, 50 and 52% in HSE06-D3(BJ); 11, 10, 39 and 46% in rev-vdW-DF2; 43, 42, 41 and 53% in RPBE; 4, 5, 35 and 24% in ωB97M-V.", "Energies are electronic ones, extrapolated to no smearing, with no zero-point, thermal or entropy terms and no spin–orbit coupling. They hold for this slab and coverage, and the slab's size wasn't varied for this case.", "These are differences between minima. No barrier was calculated, nor any decomposition of the ligands, and each gas is the one written molecule, though some would condense or form larger ones."], "doubts": ["Some of these results are doubtful; see the notes after them."], "values": [{"quantity": "energy to take up the last ligand from its acid", "definition": "[the starting surface] + CH₄ → [the surface with 1 CH₃ on its Fe atom and 1 F fewer] + HF", "eV": {"r²SCAN+rVV10": 1.48, "HSE06-D3(BJ)": 1.55, "rev-vdW-DF2": 1.04, "RPBE": 1.38}, "agreement": "The 3 methods with dispersion agree on the sign, and span 0.51 eV, or 34% of r²SCAN+rVV10's value. RPBE, without dispersion, has the same sign as r²SCAN+rVV10."}, {"quantity": "energy for the atom to leave with its ligands", "definition": "[the surface with 1 CH₃ on its Fe atom and 1 F fewer] → [the surface without its Fe atom and 3 F] + FeF₂(CH₃)", "eV": {"r²SCAN+rVV10": 4.52, "HSE06-D3(BJ)": 3.97, "rev-vdW-DF2": 3.63, "RPBE": 2.05}, "agreement": "The 3 methods with dispersion agree on the sign, and span 0.89 eV, or 20% of r²SCAN+rVV10's value. RPBE, without dispersion, has the same sign as r²SCAN+rVV10."}, {"quantity": "energy for the atom to leave as its plain halide", "definition": "[the starting surface] → [the surface without its Fe atom and 3 F] + FeF₃", "eV": {"r²SCAN+rVV10": 4.95, "HSE06-D3(BJ)": 4.42, "rev-vdW-DF2": 3.95, "RPBE": 2.6, "ωB97M-V": 4.93}, "agreement": "The 4 methods with dispersion agree on the sign, and span 1.00 eV, or 20% of r²SCAN+rVV10's value. RPBE, without dispersion, has the same sign as r²SCAN+rVV10."}, {"quantity": "energy of the whole removal from this site", "definition": "[the starting surface] + CH₄ → [the surface without its Fe atom and 3 F] + FeF₂(CH₃) + HF", "eV": {"r²SCAN+rVV10": 6.0, "HSE06-D3(BJ)": 5.52, "rev-vdW-DF2": 4.67, "RPBE": 3.44, "ωB97M-V": 6.02}, "agreement": "The 4 methods with dispersion agree on the sign, and span 1.35 eV, or 22% of r²SCAN+rVV10's value. RPBE, without dispersion, has the same sign as r²SCAN+rVV10."}, {"quantity": "energy of the vacancy's healing", "definition": "[the surface without its Fe atom and 3 F] → [the surface without its Fe atom and 3 F, with its other metal atoms free to change sites]", "eV": {"r²SCAN+rVV10": -0.5, "HSE06-D3(BJ)": -0.43, "rev-vdW-DF2": -0.14, "RPBE": -0.06, "ωB97M-V": -0.69}, "agreement": "The 4 methods with dispersion agree on the sign, and span 0.55 eV, or 110% of r²SCAN+rVV10's value. RPBE, without dispersion, has the same sign as r²SCAN+rVV10."}, {"quantity": "energy of the whole removal from the bulk crystal", "definition": "[one Fe atom's share of the bulk crystal] + CH₄ → FeF₂(CH₃) + HF", "eV": {"r²SCAN+rVV10": 4.07, "HSE06-D3(BJ)": 3.75, "rev-vdW-DF2": 3.03, "RPBE": 2.14, "ωB97M-V": 4.07}, "agreement": "The 4 methods with dispersion agree on the sign, and span 1.04 eV, or 26% of r²SCAN+rVV10's value. RPBE, without dispersion, has the same sign as r²SCAN+rVV10."}, {"quantity": "energy to take up the last ligand from another reagent", "definition": "[the starting surface] + Al(CH₃)₃ → [the surface with 1 CH₃ on its Fe atom and 1 F fewer] + AlF(CH₃)₂", "eV": {"r²SCAN+rVV10": -0.69, "HSE06-D3(BJ)": -0.49, "rev-vdW-DF2": -1.06, "RPBE": -0.68}, "agreement": "The 3 methods with dispersion agree on the sign, and span 0.57 eV, or 83% of r²SCAN+rVV10's value. RPBE, without dispersion, has the same sign as r²SCAN+rVV10."}, {"quantity": "energy of the whole removal from this site by that reagent", "definition": "[the starting surface] + Al(CH₃)₃ → [the surface without its Fe atom and 3 F] + FeF₂(CH₃) + AlF(CH₃)₂", "eV": {"r²SCAN+rVV10": 3.83, "HSE06-D3(BJ)": 3.48, "rev-vdW-DF2": 2.57, "RPBE": 1.37, "ωB97M-V": 3.9}, "agreement": "The 4 methods with dispersion agree on the sign, and span 1.33 eV, or 35% of r²SCAN+rVV10's value. RPBE, without dispersion, has the same sign as r²SCAN+rVV10."}], "notes": ["The energies of leaving and removal are to the vacancy at the atom's own site. Adding the energy of healing gives them once its neighbours have moved.", "HSE06-D3(BJ)'s values are less sure, since the program warned of the starting surface, the surface with 1 CH₃ on its Fe atom and 1 F fewer, the surface without its Fe atom and 3 F and the surface without its Fe atom and 3 F, with its other metal atoms free to change sites (dispersion reference change).", "D3's coefficients for Fe switch near these structures, by a step of about 0.09 eV for each such atom, so HSE06-D3(BJ)'s values, and any that build on them, are less sure."], "states": {"about": "All of these are r²SCAN+rVV10's, unless a key names another method. An atom's number is its place in the cell, and a bonded neighbour is any atom within about 1.3 times the sum of the covalent radii. Atoms' moments are Hirshfeld's. A slab's gap and edges are those of the whole thin slab at its k-points, surface states and underside included, so they aren't the material's own. Where a molecule has no bound empty level, its LUMO is a state of its box. The dipole is the whole cell's, and is positive where its positive end is on top. Numbers differ from state to state. Positions are those of the reacting atom, its ligands and their bonded neighbours, or of the atoms around a vacancy, with the vacuum along +z.", "each": [{"state": "the starting surface", "formula": "Fe₃₀F₉₀", "bonded_neighbours_Å": {"Fe23": "F95 1.85, F96 1.88, F100 1.89, F94 1.89, F97 1.89"}, "bonds_that_tie_it_to_the_surface_Å": {"Fe23": [1.85, 1.88, 1.89, 1.89, 1.89]}, "bader_charges_e": {"Fe23": 2.07}, "moments_muB": {"cell": 0.0, "Fe23": -4.18, "sizes on the other Fe": "4.14 to 4.19"}, "gap_eV": {"r²SCAN+rVV10": 2.09, "HSE06-D3(BJ)": 4.4}, "band_edges_from_the_vacuum_eV": {"r²SCAN+rVV10": {"highest_filled": -9.23, "lowest_empty": -7.14}, "HSE06-D3(BJ)": {"highest_filled": -10.86, "lowest_empty": -6.45}}, "dipole_e_Å": 0.0, "positions_Å": "Fe23 5.42 10.26 14.96; F94 7.09 11.12 14.83; F95 4.79 10.45 13.23; F96 3.95 9.32 15.68; F97 6.34 8.61 14.84; F100 4.75 11.85 15.72"}, {"state": "the surface with 1 CH₃ on its Fe atom and 1 F fewer", "formula": "Fe₃₀CH₃F₈₉", "other_starts_relaxed_by_dft_lie_higher_by_eV": [0.0, 0.0], "bonded_neighbours_Å": {"Fe23": "F96 1.88, F94 1.89, F97 1.90, F113 1.94, F95 1.94, C120 2.15"}, "bonds_that_tie_it_to_the_surface_Å": {"Fe23": [1.88, 1.89, 1.9, 1.94, 1.94]}, "ligands'_bonds_to_metal_atoms_Å": ["CH₃: C120–Fe23 2.15"], "rise_from_its_starting_place_Å": 0.2, "bader_charges_e": {"Fe23": 1.95, "C120": -0.19, "sum over the ligands": 0.2}, "moments_muB": {"cell": 0.76, "Fe23": -3.87, "C120": 0.42, "sizes on the other Fe": "3.87 to 4.20"}, "gap_eV": {"r²SCAN+rVV10": 0.01, "HSE06-D3(BJ)": 0.81}, "band_edges_from_the_vacuum_eV": {"HSE06-D3(BJ)": {"highest_filled": -6.54, "lowest_empty": -5.73}}, "dipole_e_Å": 0.69, "positions_Å": "Fe23 5.50 10.24 15.16; F94 7.11 11.18 14.83; F95 4.90 10.45 13.32; F96 3.94 9.29 15.61; F97 6.37 8.59 14.82; F113 4.70 11.91 15.72; C120 5.96 10.11 17.25; H121 6.30 9.08 17.28; H122 6.69 10.91 17.32; H123 4.97 10.30 17.65"}, {"state": "CH₄", "formula": "CH₄", "bonded_neighbours_Å": {"H1": "C2 1.09"}, "bader_charges_e": {"H1": -0.01, "C2": 0.02}}, {"state": "HF", "formula": "HF", "bonded_neighbours_Å": {"H1": "F2 0.92"}, "bader_charges_e": {"H1": 0.72, "F2": -0.72}}, {"state": "the surface without its Fe atom and 3 F", "formula": "Fe₂₉F₈₇", "other_starts_relaxed_by_dft_lie_higher_by_eV": [0.0, 0.13, 0.16, 0.16], "bonded_neighbours_Å": {"F93": "Fe22 1.80", "F97": "Fe26 1.75", "F92": "Fe13 1.75", "Fe26": "F97 1.75, F104 1.88, F95 1.89, F103 1.94, F96 1.98", "Fe28": "F94 1.75, F68 1.89, F101 1.91, F85 1.93, F106 1.97", "Fe27": "F110 1.76, F100 1.96, F75 1.97, F60 2.00, F111 2.03, F71 2.11", "F94": "Fe28 1.75", "Fe13": "F92 1.75, F109 1.89, F67 1.93, F69 1.94, F77 1.96"}, "moments_muB": {"cell": 5.0, "sizes on the other Fe": "4.14 to 4.19"}, "gap_eV": {"r²SCAN+rVV10": 1.49, "HSE06-D3(BJ)": 3.69}, "dipole_e_Å": 0.44, "positions_Å": "Fe13 -2.15 11.47 15.41; Fe26 4.67 13.78 15.15; Fe27 6.14 6.64 15.28; Fe28 1.92 9.15 15.30; F92 -3.23 11.82 16.74; F93 4.73 10.49 13.12; F94 2.22 9.64 16.95; F97 4.28 12.87 16.60"}, {"state": "FeF₂(CH₃)", "formula": "FeCH₃F₂", "other_starts_relaxed_by_dft_lie_higher_by_eV": [0.42], "bonded_neighbours_Å": {"Fe1": "F2 1.72, F3 1.72, C4 1.93"}, "bader_charges_e": {"Fe1": 1.38, "F2": -0.65, "F3": -0.65, "C4": -0.23}, "moments_muB": {"molecule": 3.0, "Fe1": 2.88, "F2": 0.13, "F3": 0.13, "C4": -0.13}, "homo_lumo_gap_eV": {"r²SCAN+rVV10": 1.78, "HSE06-D3(BJ)": 3.81}, "positions_Å": "Fe1 8.00 7.32 8.51; F2 9.45 6.45 8.82; F3 6.32 7.64 8.34; C4 8.72 9.01 7.90; H5 8.77 9.58 8.82; H6 9.71 8.80 7.48; H7 8.01 9.41 7.19"}, {"state": "FeF₃", "formula": "FeF₃", "other_starts_relaxed_by_dft_lie_higher_by_eV": [0.0], "bonded_neighbours_Å": {"Fe1": "F3 1.75, F4 1.75, F2 1.75"}, "bader_charges_e": {"Fe1": 1.92, "F4": -0.64}, "moments_muB": {"molecule": 5.0, "Fe1": 4.18, "F2": 0.27, "F3": 0.27, "F4": 0.27}}, {"state": "the surface without its Fe atom and 3 F, with its other metal atoms free to change sites", "formula": "Fe₂₉F₈₇", "other_starts_relaxed_by_dft_lie_higher_by_eV": [0.14, 0.26, 0.28, 0.29, 0.33, 0.39], "bonded_neighbours_Å": {"F93": "Fe28 1.97, Fe22 1.99", "Fe28": "F111 1.76, F85 1.95, F93 1.97, F94 2.02, F101 2.07, F108 2.11", "F94": "Fe27 1.92, Fe28 2.02", "F97": "Fe26 1.85, Fe29 2.14", "Fe26": "F104 1.85, F97 1.85, F96 1.92, F103 1.92, F95 1.93", "Fe27": "F110 1.91, F100 1.92, F94 1.92, F109 1.92, F75 1.97, F71 2.01", "Fe13": "F92 1.76, F66 1.95, F69 1.98, F67 2.00, F77 2.06, F68 2.13", "F92": "Fe13 1.76"}, "moments_muB": {"cell": 5.0, "sizes on the other Fe": "4.14 to 4.22"}, "gap_eV": {"r²SCAN+rVV10": 1.76, "HSE06-D3(BJ)": 3.96}, "dipole_e_Å": 0.37}, {"state": "Al(CH₃)₃", "formula": "AlC₃H₉", "bonded_neighbours_Å": {"Al1": "C2 1.95, C10 1.95, C6 1.95"}, "bader_charges_e": {"Al1": 2.35, "C10": -0.75}}, {"state": "AlF(CH₃)₂", "formula": "AlC₂H₆F", "bonded_neighbours_Å": {"Al1": "F2 1.66, C3 1.94, C7 1.94"}, "bader_charges_e": {"Al1": 2.41, "F2": -0.89, "C7": -0.77}}]}, "notes_on_the_results": {"doubts": ["In the surface with 1 CH₃ on its Fe atom and 1 F fewer the gap has closed, or nearly, so electrons have probably moved in a way that this functional and cell describe poorly."]}, "run_times": ["r²SCAN+rVV10 relaxation in our DFT code, with the learned potential PET-MAD choosing the steps, 16 runs (116 to 123 atoms): 211 to 1,195 s each on 16 vCPUs (AMD EPYC, Intel Xeon).", "r²SCAN+rVV10 single point in our DFT code, with a search for lower electronic states, 16 runs (116 to 123 atoms): 109 to 637 s each on 16 vCPUs (AMD EPYC, Intel Xeon, Intel Xeon 6975P-C).", "search for low forms with the learned potential PET-MAD and D3(BJ), 5 runs (116 to 123 atoms): 1,128 to 3,739 s each on 16 vCPUs (AMD EPYC).", "search for low forms with the learned potential PET-MAD and D3(BJ) (120 atoms): 2,115 s on 32 vCPUs (AMD EPYC).", "rev-vdW-DF2 single point in our DFT code, with a search for lower electronic states, 4 runs (116 to 123 atoms): 68 to 288 s each on 16 vCPUs (AMD EPYC, AMD EPYC 9755, Intel Xeon).", "RPBE single point in our DFT code, with a search for lower electronic states, 4 runs (116 to 123 atoms): 71 to 264 s each on 16 vCPUs (AMD EPYC, AMD EPYC 9755, Intel Xeon).", "HSE06-D3(BJ) single point in our DFT code, with a search for lower electronic states, 2 runs (116 to 120 atoms): 20 to 29 s each on one H200.", "ωB97M-V single point in our DFT code, with a search for lower electronic states, 2 runs (116 to 120 atoms): 37 to 46 s each on one H200.", "anneals by molecular dynamics, and relaxations with a learned potential, and not DFT, 3 runs (116 to 123 atoms): 99 to 143 s each on one shared H100.", "HSE06-D3(BJ) single point in our DFT code, with a search for lower electronic states, 2 runs (116 to 123 atoms): 18 to 36 s each on one H100.", "search for a molecule's low forms with the learned potential OrbMol-v2, 6 runs (2 to 13 atoms): 12 to 44 s each on 8 vCPUs (AMD EPYC).", "r²SCAN+rVV10 relaxation of a molecule in our DFT code, with the learned potential OrbMol-v2 choosing the steps, 8 runs (2 to 13 atoms): 12 to 194 s each on 16 vCPUs (AMD EPYC, Intel Xeon).", "r²SCAN+rVV10 single point of a molecule in our DFT code, with a search for lower electronic states, 8 runs (2 to 13 atoms): 32 to 208 s each on 8 vCPUs (AMD EPYC, AMD EPYC 9755).", "rev-vdW-DF2 single point of a molecule in our DFT code, with a search for lower electronic states, 6 runs (2 to 13 atoms): 18 to 96 s each on 8 vCPUs (AMD EPYC, AMD EPYC 9755).", "RPBE single point of a molecule in our DFT code, with a search for lower electronic states, 6 runs (2 to 13 atoms): 9 to 49 s each on 8 vCPUs (AMD EPYC, AMD EPYC 9755).", "HSE06-D3(BJ) single point of a molecule in our DFT code, with a search for lower electronic states, 4 runs (2 to 13 atoms): 19 to 41 s each on 8 vCPUs (AMD EPYC).", "ωB97M-V single point of a molecule in our DFT code, with a search for lower electronic states, 2 runs (2 to 5 atoms): 66 to 72 s each on 8 vCPUs (AMD EPYC).", "HSE06-D3(BJ) single point of a molecule in our DFT code, with a search for lower electronic states (7 atoms): 106 s on 16 vCPUs (Intel Xeon).", "ωB97M-V single point of a molecule in our DFT code, with a search for lower electronic states (7 atoms): 940 s on 16 vCPUs (Intel Xeon).", "HSE06-D3(BJ) single point of a molecule in our DFT code, with a search for lower electronic states (4 atoms): 14 s on one H200.", "ωB97M-V single point of a molecule in our DFT code, with a search for lower electronic states, 3 runs (4 to 13 atoms): 18 to 19 s each on one H200.", "ωB97M-V single point in our DFT code, with a search for lower electronic states (116 atoms): 36 s on one H100.", "a run of our DFT code that needed more memory, 2 runs (10 to 13 atoms): 31 to 49 s each on 8 vCPUs (AMD EPYC).", "r²SCAN+rVV10 single point of the bulk crystal in our DFT code, with a search for lower electronic states (8 atoms): 15 s on 16 vCPUs (AMD EPYC).", "rev-vdW-DF2 single point of the bulk crystal in our DFT code, with a search for lower electronic states (8 atoms): 7 s on 16 vCPUs (AMD EPYC).", "RPBE single point of the bulk crystal in our DFT code, with a search for lower electronic states (8 atoms): 6 s on 16 vCPUs (AMD EPYC).", "HSE06-D3(BJ) single point of the bulk crystal in our DFT code, with a search for lower electronic states (8 atoms): 17 s on one H200.", "ωB97M-V single point of the bulk crystal in our DFT code, with a search for lower electronic states (8 atoms): 22 s on one H200."]}